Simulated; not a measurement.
{"formula": "ZrTi5N4", "space_group": "C2/m", "property": "orbital make-up of the electronic states", "method": {"name": "r²SCAN, with Löwdin's projections of the states", "program": "our DFT code", "known_error": "In our tests on 61 crystals, our DFT code and VASP agreed within 0.05 eV on a centre and 1 point on a share nine times in ten, but another choice of orbitals often changes a share by 10 to 60% of itself, and typically moves a centre by 0.1 eV, or by 0.3 for an early metal's d and 0.7 for a metal's p."}, "notes": ["Our DFT code projects the states on free atoms' orbitals, made orthogonal by Löwdin's method, and our own script averages over energy, so counts and shares are approximate.", "A shell's centre is the mean energy of the middle 80% of its filled states, over all its element's atoms, and its marks are the means around their 10% and 90% points. Its count includes its share of the bonds, so a formally empty shell has one too.", "What a shell has below the lowest energy that is counted, as in the 2s bands of N, O and F, is left out, so its count can be short.", "Energies are from the Fermi level, and states are counted down to −12 eV. A shell may have gaps between its marks, so its centre is a mean and needn't be a level. Weight in a distant band can pull a mark far out, and the centre too.", "Densities of states are of both spins, and are converged to about 5%, except beside narrow peaks and in dips. Those at the Fermi level are averaged over about 0.1 eV, so beside a steep edge they take in its tail.", "The rest of the states lies in shells that aren't named, such as most elements' outer s, or in no orbital, as between the atoms. Most metals' empty p shells aren't projected on, so their neighbours' counts and shares take in part of that weight."], "structure": {"cell": {"a": 13.036, "b": 3.062, "c": 6.178, "beta": 105.13}, "sites": [["Zr", "2a", 0, 0, 0], ["Ti", "2c", 0, 0, 0.5], ["Ti", "4i", 0.3259, 0, 0.6781], ["Ti", "4i", 0.3348, 0, 0.1492], ["N", "4i", 0.1738, 0, 0.0906], ["N", "4i", 0.4936, 0, 0.73]], "relaxed_in": "r²SCAN", "starting_structure": "a calculated one from the Alexandria database"}, "values": {"filled_shells": {"Zr 4d": {"electrons_per_atom": 2.5, "centre_eV": -4.26, "lower_mark_eV": -6.8, "upper_mark_eV": -0.8}, "Ti 3d": {"electrons_per_atom": 2.7, "centre_eV": -2.42, "lower_mark_eV": -5.9, "upper_mark_eV": -0.3}, "N 2p": {"electrons_per_atom": 4.1, "centre_eV": -5.4, "lower_mark_eV": -6.7, "upper_mark_eV": -4.0}}, "states_at_the_fermi_level_per_eV_per_atom": 0.5, "mean_states_per_eV_per_atom_in_ranges_from_the_fermi_level": {"−1.5 to 0 eV": 0.48, "−0.3 to 0 eV": 0.47, "0 to 0.3 eV": 0.52, "0 to 1.5 eV": 0.65}, "shares_at_the_fermi_level_percent": {"Ti 3d": 84, "Zr 4d": 6, "N 2p": 6, "the rest": 4}, "states_at_the_fermi_level_per_eV_per_atom_of_its_element": {"Zr 4d": 0.32, "Ti 3d": 0.84, "N 2p": 0.074}}, "ground_state": {"method": "r²SCAN", "program": "our DFT code", "energy_above_hull_meV_per_atom": 85, "magnetic_order": "none"}, "notes_on_the_results": {"notes": ["Within 1.5 eV of the Fermi level the density of states, per eV and atom and averaged over about 0.1 eV, is highest (0.89) at the upper end of that range. Within 1.5 eV of the Fermi level it is lowest (0.37) at −1.10 eV."]}, "run_times": {"this_property": ["Our DFT code, r²SCAN single point with density of states (10 atoms, 864 k-points, 5,324-point k-mesh for the density of states): 57 s on 16 vCPUs (AMD EPYC)."]}}